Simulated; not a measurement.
{"formula": "CrMoO4", "space_group": "I4_1md", "property": "magnetic ground state among collinear orders", "method": {"name": "r²SCAN+U (U = 1 eV on Cr and 2.7 eV on Mo)", "program": "dft", "known_error": "On oxides and halides with a U in our tests, it told rightly whether a magnet has a net moment or is an antiferromagnet in 158 of 184, missed measured ordered moments by 0.3 μB on average, and gave an order to 10 of 11 that really have none. Its competing phases and elements may have used one too. Put on one zero, their energies agreed within 0.13 meV per atom in nine of ten, but about one magnetic run in fifty ended in another state."}, "notes": ["The moments are spins alone, and a site's is that within a sphere whose radius is about 0.4 of its atom's shortest bond. That holds only a third to three quarters of a 4d or 5d ion's spin.", "A label such as O2 counts that element's sites, in the structure's order.", "The gap in r²SCAN+U may be too narrow, but a U on Mo or W can also open a gap in a crystal that is really a metal."], "caution": "Some of these results are doubtful; see the notes after them.", "structure": {"cell": {"a": 6.424, "c": 6.166}, "sites": [["Cr", "4a", 0, 0, 0], ["Mo", "4a", 0, 0, 0.485], ["O", "8b", 0, 0.193, 0.2477], ["O", "8b", 0, 0.2039, 0.7603]], "relaxed_in": "r²SCAN+U (U = 1 eV on Cr and 2.7 eV on Mo)", "starting_structure": "a calculated one from the Alexandria database"}, "values": {"magnetic_order": "ferromagnetic", "kind_of_order_is_decided_in_this_method": true, "net_moment_μB_per_formula_unit": 4.0, "magnetisation_T": 0.73, "site_moments_μB": {"Cr": 2.41, "Mo": 0.67, "O2": -0.04}, "list_of_orders": [{"order": "parallel spins", "energy_meV_per_magnetic_atom": 0}, {"order": "spins opposed in half of the Cr–Mo pairs at 2.99 Å, half at 3.18 Å, 1/4 at 3.52 Å, 1/4 of the Mo–Mo pairs at 3.56 Å and 1/4 of the Cr–Mo pairs at 3.60 Å", "energy_meV_per_magnetic_atom": 23}, {"order": "spins opposed in none of the Cr–Mo pairs at 2.99 Å, none at 3.18 Å, half at 3.52 Å, half of the Mo–Mo pairs at 3.56 Å and half of the Cr–Mo pairs at 3.60 Å", "energy_meV_per_magnetic_atom": 24}, {"order": "spins opposed in all of the Cr–Mo pairs at 2.99 Å, all at 3.18 Å, none at 3.52 Å, all of the Mo–Mo pairs at 3.56 Å and none of the Cr–Mo pairs at 3.60 Å", "energy_meV_per_magnetic_atom": 38}, {"order": "Cr opposed to Mo (spins opposed in all of the Cr–Mo pairs at 2.99 Å, all at 3.18 Å, all at 3.52 Å, none of the Mo–Mo pairs at 3.56 Å and all of the Cr–Mo pairs at 3.60 Å) (0.5 μB on Mo)", "energy_meV_per_magnetic_atom": 71}]}, "ground_state": {"method": "r²SCAN+U", "program": "dft", "energy_above_hull_meV_per_atom": 0}, "notes_on_the_results": {"notes": ["By their coarse meshes of k-points, the list's energies can be several meV off.", "This is the lowest state found from 15 collinear starts. The list's distances and energies, per Cr or Mo atom, are from rougher runs with fewer k-points, on the structure relaxed from parallel spins. With the two compared states relaxed and with the full k-points, the best other state of short period (spins opposed in half of the Cr–Mo pairs at 2.99 Å, half at 3.18 Å, 1/4 at 3.52 Å, 3/4 of Mo–Mo at 3.56 Å and 1/4 of Cr–Mo at 3.60 Å) lies 23 meV per Cr or Mo atom higher. An order that turns over less often, as with two layers up and two down, lies closer to parallel spins, at +20 meV per Cr or Mo atom with the full k-points, but isn't counted as the best other state. The list leaves out further states, from +25 up.", "The electrons with a U may settle in several states, and this is the lowest that a search found in this cell."]}}